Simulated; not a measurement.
{"property": "capture of carriers at a defect's level", "host": "α-Al₂O₃", "formula": "Al2O3", "space_group": "R-3c", "defect": "C on a site of O", "symbol": "C_O", "level": "(+4/+3)", "series": ["Capture at the levels of C_O in α-Al₂O₃", "Capture at the (+4/+3) level of C_O in α-Al₂O₃, alone and with a neighbouring defect", "Capture at the (+4/+3) level of defects on a site of O in α-Al₂O₃", "Capture at the (+4/+3) level of C on an anion's site, in several hosts"], "method": "Every value is calculated by DFT, and not measured, in our plane-wave PAW DFT code. Each is under its method's name: the screened hybrid HSE06; DD-r²SCAN, which is r²SCAN with a share of 1/ε∞ = 0.322 of unscreened exact exchange; the middle-range hybrid HISS; or plain r²SCAN, whose gap is too narrow. The cell has 190 sites, on r²SCAN's lattice, with one mean-value k-point and smooth cutoffs centred on 510 eV (HSE06 and HISS) and 540 eV (DD-r²SCAN and r²SCAN). Each charge's start came from a search of many sites, shapes and spins in r²SCAN and HSE06, on an earlier build. HSE06 relaxed those starts. To find two states that a downhill path joins, one charge's structure is then given the other charge and relaxed. Each method relaxed both states at those spins, and followed each along the line through the minima, with closed shells kept unpolarised. Lower electronic states were searched for at both minima's structures, and not at the other points. The points take a looser SCF tolerance than the default, which moved a test's energy by under 0.2 meV. Where the carrier leaves its orbital on the defect, the difference of the two curves is extended as a straight line. Levels have Kumagai and Oba's correction (Phys. Rev. B 89, 195205), and count from that method's own band edges. The ions beyond the cell are added, as a second vibration that a point charge displaces, to the relaxation energies, Huang–Rhys factors, light, barriers and cross-sections. Cross-sections follow Alkauskas, Yan and Van de Walle (Phys. Rev. B 90, 075202), on each method's anharmonic curves. All take HSE06's electron–phonon coupling with the bands within 26 meV of the edge, uncorrected for the cell's charge, and a point charge's Sommerfeld factor at HSE06's harmonic mean mass. That analysis is by our own code. There is no spin–orbit coupling, dispersion term, vibrational entropy or narrowing of the gap by vibrations.", "lab_check": {"result": "This kind missed most of the marks that were set before it was compared with measurements. Only its levels passed. The figures are HSE06's, mostly for Si, Ge and GaN, and no gate oxide or silicon nitride was checked.", "levels": "Passed in HSE06 and DD-r²SCAN, and missed in the other two. 55 of 57 were found, and missed by 0.13 eV on average (10% of the gap), and by up to 0.67. DD-r²SCAN's missed by 0.13, HISS's by 0.18 and r²SCAN's by 0.28. Differences within a host missed by 0.14 eV, which is 90% of their mean size, though those over 0.2 eV had the right sign in 93% of pairs. The only three in oxides (Ga₂O₃ and ZnO) were all about 0.4 eV too shallow (34 to 71% of their depth). HSE06's gaps of GaN and AlN are 8% too narrow, and the other hybrids' 5 to 16% too wide. Oxides' gaps may be further off.", "relaxation_energies": "Missed. 20 were too large by 0.17 eV on average (53% of the measured mean), as an offset and not a factor, and the other hybrids' were larger still. In GaN about 0.07 eV of that comes from how the measured ones are defined. Changes within a host were good to 28%, and those over 0.1 eV had the right sign in 96% of pairs. Ten phonon energies were 37% too low, largely as they leave out the ions beyond the cell.", "light": "Missed. All 16 energies were too low, by 0.45 eV on average (17%; DD-r²SCAN's missed by 12% and HISS's by 11%) and by up to 1.3 in ZnO, though changes over 0.2 eV within a host all had the right sign. Ten widths in GaN were within 11% on average, but their order was unreliable.", "cross_sections": "Missed badly. 30 of 44 got a value. The 16 that release under three times their relaxation energy were off by a median factor of 10, and by up to 10⁵. The other 14 were off by a median factor of about 6,000, and by up to 10¹⁰ or more, nearly all too low, as were all 7 at attractive centres.", "barriers": "Missed. The cross-sections' own had a value for only 11, which missed by 0.02 eV on average, or as much as their size. Of the 16 classical barriers on the curves, 8 were under 0.1 eV, and the rest were 0.12 to 2.3 eV. So a high barrier or a small cross-section here doesn't show that the real capture is slow."}, "known_error": "A random sample, of 69 levels of 25 defects, was repeated in HSE06 in a cell about twice as large, at one k-point. In gaps over 2 eV the levels moved by 0.3% of the gap on average, the relaxation energies by 1.5% of their mean and the barriers by 5% of theirs. In narrower gaps those were 1.3%, 7% and 27%, the last mostly in a few cases. Cross-sections typically moved under twofold, but at worst by over 10⁵ (in Ge). By the later, fuller set of those repeats, about one in nine distances between the minima, and one in seven Huang–Rhys factors, moved by 10% or more. Searching 26 crossings in all coordinates changed their barriers by about 20% of their mean, and lowered 5 by over 0.1 eV. In a small cell, VASP's HSE06 repeated 172 sums of the two relaxation energies to 0.3% of their mean in the wider gaps, and to 0.5% in the narrower. In one more it ended in another electronic state, and was 55% higher. A barrier that rests on an extended curve is rough. Searching 61 defects again, with three times the random moves, found a lower state at 7 of their 183 stable charges (4%).", "definitions": "Q is the mass-weighted distance along the straight line from the higher charge's minimum (x = 0) to the lower's (x = 1). A charge's relaxation energy is its energy at the other's structure above its own minimum. Its phonon energy is from the cell's curvature along Q about that minimum, and its Huang–Rhys factor counts the phonons in its relaxation. A barrier on the curves is the least classical energy at which the two states meet, with the carrier at its band's edge. Tunnelling or a crossing off the line can make a real activation energy far lower, and a repulsive centre's field adds to it. Marcus's is (released − λ)²/4λ, for the mean relaxation energy λ, where the two are within twofold. A capture is inverted if it releases more than the final charge's relaxation energy. Light's energies are vertical ones, between the level and that band's edge. They're given where they lie in the gap and both charges keep the carrier on the defect, and don't show that it glows. A width is at half height, for a Gaussian. It takes one vibration along the line for all those in the cell, and so is narrower than they would give wherever soft and stiff ones both take part. A cross-section is for direct capture by many phonons alone, into one final structure, and is the coefficient over √(3kT/m), with the density-of-states mass. It leaves out capture through excited or hydrogen-like states, other vibrations, Auger capture and light, so a real one can be far larger. The carrier is taken to be in its band, though many oxides trap holes by themselves. A host's atom between the sites, with an empty site beside it, has sometimes just swung aside by about 1 Å, with its bonds whole. A small v is a vacancy.", "notes_with_values_in_HSE06_unless_they_name_another_method": ["Some of these results are doubtful; see the notes after them."], "band_gap_eV": {"HSE06": 8.11, "DD-r²SCAN": 10.15, "HISS": 9.45, "r²SCAN": 7.15}, "level_above_valence_band_eV": {"HSE06": 1.49, "DD-r²SCAN": 2.42, "HISS": 2.05, "r²SCAN": 0.6}, "distance_between_the_minima_u½Å": {"HSE06": 1.91, "DD-r²SCAN": 1.96, "HISS": 1.97, "r²SCAN": 1.81}, "longest_move_of_an_atom_Å": {"HSE06": 0.27, "DD-r²SCAN": 0.28, "HISS": 0.28, "r²SCAN": 0.25}, "part_of_each_relaxation_energy_from_ions_beyond_the_cell_eV": 0.39, "states": [{"charge": 4, "net_spin_μB": 0, "structure_in_HSE06": "One C lies between the sites, with 2 O at 1.30 to 1.31 Å and 1 Al at 2.17 Å. A 4-fold site of O is empty, 1.44 Å from the C. Of the host's other atoms, these have drawn apart: Al–O from 1.97 to 2.76 Å.", "relaxation_energy_eV": {"HSE06": 1.68, "DD-r²SCAN": 1.85, "HISS": 1.86, "r²SCAN": 1.49}, "phonon_energy_meV": {"HSE06": 56, "DD-r²SCAN": 57, "HISS": 57, "r²SCAN": 56}, "Huang_Rhys_factor": {"HSE06": 27.0, "DD-r²SCAN": 29.0, "HISS": 29.0, "r²SCAN": 23.0}}, {"charge": 3, "net_spin_μB": 1, "structure_in_HSE06": "One C lies between the sites, with 2 O at 1.40 to 1.42 Å and 2 Al at 2.16 to 2.18 Å. A 4-fold site of O is empty, 1.24 Å from the C. Of the host's other atoms, these have drawn apart: Al–O from 1.97 to 2.70 Å.", "relaxation_energy_eV": {"HSE06": 1.93, "DD-r²SCAN": 2.06, "HISS": 2.07, "r²SCAN": 1.81}, "phonon_energy_meV": {"HSE06": 61, "DD-r²SCAN": 62, "HISS": 62, "r²SCAN": 61}, "Huang_Rhys_factor": {"HSE06": 29.0, "DD-r²SCAN": 31.0, "HISS": 31.0, "r²SCAN": 27.0}}], "electron_capture": {"reaction": "C_O(+4) + e⁻ → C_O(+3)", "centre": "attractive", "energy_released_eV": {"HSE06": 6.62, "DD-r²SCAN": 7.73, "HISS": 7.39, "r²SCAN": 6.55}, "barrier_rests_on_an_extended_curve_in": "HSE06, DD-r²SCAN, HISS and r²SCAN", "barrier_on_the_curves_eV": {"HSE06": "over 2.5", "DD-r²SCAN": "over 2.5", "HISS": "over 2.5", "r²SCAN": "over 2.5"}, "Marcus's_barrier_eV": {"HSE06": "over 2.5", "DD-r²SCAN": "over 2.5", "HISS": "over 2.5", "r²SCAN": "over 2.5"}, "emitted_light_eV": {"HSE06": 4.7, "DD-r²SCAN": 5.67, "HISS": 5.33, "r²SCAN": 4.75}, "its_width_at_0_K_eV": {"HSE06": 0.87, "DD-r²SCAN": 0.89, "HISS": 0.89, "r²SCAN": 0.86}, "absorbed_light_that_frees_the_carrier_eV": {"DD-r²SCAN": 9.58, "HISS": 9.25}, "doubts_on_the_cross_section": "In HSE06 the capture releases over three times its relaxation energy, where one vibration gives far too little, and other routes usually take over. An attractive centre often captures much faster through its hydrogen-like states.", "direct_multiphonon_cross_section_at_300_K_cm²": {"HSE06": "under 1e-24", "DD-r²SCAN": "under 1e-24", "HISS": "under 1e-24", "r²SCAN": "under 1e-24"}, "in_HSE06": {"coupling_eV_per_u½Å": 0.044, "coupling_taken_at": "C_O(+3)", "Sommerfeld_factor_at_300_K": 40.0}}, "hole_capture": {"reaction": "C_O(+3) + h⁺ → C_O(+4)", "centre": "repulsive", "energy_released_eV": {"HSE06": 1.49, "DD-r²SCAN": 2.42, "HISS": 2.05, "r²SCAN": 0.6}, "barrier_on_the_curves_eV": {"HSE06": 0.01, "DD-r²SCAN": 0.06, "HISS": 0.01}, "Marcus's_barrier_eV": {"HSE06": 0.01, "DD-r²SCAN": 0.03, "HISS": 0.0, "r²SCAN": 0.17}, "emitted_light_eV": {"DD-r²SCAN": 0.57, "HISS": 0.19}, "absorbed_light_that_frees_the_carrier_eV": {"HSE06": 3.42, "DD-r²SCAN": 4.48, "HISS": 4.12, "r²SCAN": 2.41}, "doubts_on_the_cross_section": "A point charge overstates the repulsion of so heavy or weakly screened a carrier.", "direct_multiphonon_cross_section_at_300_K_cm²": {"HSE06": 3.5e-22, "DD-r²SCAN": 1.5e-22, "HISS": 3.8e-22, "r²SCAN": 2.6e-24}, "its_range_among_the_hybrids_in_decades": 0.4, "in_HSE06": {"coupling_eV_per_u½Å": 0.032, "coupling_taken_at": "C_O(+4)", "Sommerfeld_factor_at_300_K": 5e-08, "coefficient_at_300_K_cm³_per_s": 2.8e-15, "cross_section_cm²": {"150 K": 2.4e-24, "450 K": 3.4e-21}, "its_activation_energy_near_300_K_eV": 0.16}}, "agreement_between_methods": {"the_level_lies": {"in the gap's lower half": "HSE06, DD-r²SCAN, HISS and r²SCAN"}, "the_lower_barrier_on_the_curves_is": {"the hole's": "HSE06, DD-r²SCAN, HISS and r²SCAN"}, "the_electron's_capture_is": {"inverted": "HSE06, DD-r²SCAN, HISS and r²SCAN"}, "the_hole's_capture_is": {"not inverted": "HSE06 and r²SCAN", "inverted": "DD-r²SCAN and HISS"}, "range_of_λ_among_the_hybrids_as_percent_of_its_mean": 8}, "atoms_in_HSE06": {"orbital_that_takes_the_carrier": "By Löwdin's projections at x = 0.5 and one k-point, which can make like atoms differ, it has 55% on C1 (mostly p), 10% on O1 (mostly p) and 9% on O2 (mostly p), and 0% on the half of the atoms that is furthest from the defect.", "bonds_and_near_distances_that_change_most_Å_from_+4_to_+3": ["Al1–C1 2.521 → 2.183", "O2–Al2 2.266 → 2.066", "Al6–O1 2.337 → 2.191", "O2–C1 1.314 → 1.425", "Al3–O1 2.002 → 1.892", "O1–C1 1.301 → 1.404"], "columns": "atom | place at x = 0, in Å from the defect's middle | move to x = 1, in Å | moments at x = 0 and 1, in μB | Bader charges likewise", "nearest_atoms": ["C1 | -0.30 -0.21 -0.62 | 0.07 -0.10 0.24 | 0.00 0.49 | 1.01 0.26", "O1 | 0.57 -0.94 -1.25 | 0.11 -0.04 0.04 | 0.00 0.10 | -1.45 -1.46", "O2 | -1.31 0.06 -1.41 | 0.07 0.05 0.12 | 0.00 0.09 | -1.45 -1.46", "Al1 | -0.74 -1.31 1.61 | 0.01 0.04 -0.10 | 0.00 0.05 | 2.57 2.57", "Al2 | -0.70 1.88 -0.21 | 0.02 -0.07 -0.05 | 0.00 0.05 | 2.56 2.56", "Al3 | 1.97 0.39 -0.70 | -0.06 0.00 -0.04 | 0.00 0.04 | 2.58 2.58", "Al4 | 1.88 0.21 2.10 | 0.00 -0.01 -0.03 | 0.00 0.00 | 2.57 2.57", "O3 | 0.81 1.59 -1.50 | 0.02 0.04 -0.06 | 0.00 0.04 | -1.68 -1.72", "O4 | 2.35 -0.96 0.60 | 0.05 -0.01 0.02 | 0.00 0.00 | -1.72 -1.72", "Al5 | -0.73 -1.33 -2.66 | 0.04 0.06 0.10 | 0.00 0.01 | 2.58 2.59", "O5 | -2.29 -1.08 0.64 | -0.09 -0.02 0.04 | 0.00 0.04 | -1.69 -1.71", "Al6 | 1.77 -2.60 -0.12 | -0.01 0.03 -0.02 | 0.00 0.01 | 2.59 2.59"]}, "curves_in_HSE06": {"columns": "x | Q in u½Å | the cell's energy in eV above its own minimum, of C_O(+4) | of C_O(+3). Brackets mark a point that the curve leaves out, as one charge's electrons are changing their state there or before it, and a dash one that wasn't obtained.", "points": ["-1.37 | -2.62 | 2.594 | (7.336)", "-1.00 | -1.92 | 1.399 | (5.727)", "-0.66 | -1.26 | 0.602 | 4.077", "-0.32 | -0.62 | 0.144 | 2.644", "0.00 | 0.00 | 0.000 | 1.531", "0.25 | 0.48 | 0.084 | 0.870", "0.50 | 0.96 | 0.332 | 0.391", "0.75 | 1.43 | 0.737 | 0.099", "1.00 | 1.91 | 1.289 | 0.000", "1.30 | 2.48 | 2.128 | 0.146", "1.60 | 3.06 | 3.158 | 0.611", "1.90 | 3.64 | (4.314) | 1.416", "2.20 | 4.21 | (5.642) | 2.624"]}, "host_crystal": {"primitive_cell_Å": ["-4.7596 0.0000 0.0000", "2.3798 -4.1219 0.0000", "-2.3798 1.3740 4.3321"], "supercell_matrix": [[-2, -3, -1], [0, 2, -1], [3, 0, -1]], "nearest_image_Å": 12.7, "means_over_directions_in_r²SCAN": {"optical_permittivity": 3.1, "static_permittivity": 10.1, "mean_longitudinal_optical_phonon_meV": 108}, "masses_of_one_band_and_valley_in_HSE06": {"electron": {"density_of_states": 0.38, "harmonic_mean": 0.38}, "hole": {"density_of_states": 2.1, "harmonic_mean": 0.9}}}, "notes_on_the_results": {"notes_with_values_in_HSE06_unless_they_name_another_method": ["In C_O(+4), C has left its site.", "The search for starts, in HSE06 or r²SCAN, met a state well under its own lowest C_O(+4), at this charge or another, in which the host had rearranged further or another defect had formed. That state wasn't taken as a start.", "In C_O(+3), C has left its site.", "In HSE06, DD-r²SCAN, HISS and r²SCAN the charge correction of C_O(+4) is large or fits poorly, so the level is less sure."]}, "run_times": ["HSE06 relaxation and search for lower electronic states in our DFT code, 3 runs (190 atoms): 19 to 23 s each on one H100.", "HSE06 in our DFT code: both charges' relaxations, the points of both curves, and the searches for lower electronic states (190 atoms): 136 s on one H100.", "HSE06 relaxation of the perfect supercell, and band edges in the primitive cell, in our DFT code (190 atoms): 22 s on one H200.", "HSE06 electron–phonon couplings with the band edges in our DFT code (190 atoms): 106 s on one H100.", "DD-r²SCAN in our DFT code: both charges' relaxations, the points of both curves, and the searches for lower electronic states (190 atoms): 178 s on one H100.", "DD-r²SCAN relaxation of the perfect supercell, and band edges in the primitive cell, in our DFT code (190 atoms): 14 s on one H200.", "HISS in our DFT code: both charges' relaxations, the points of both curves, and the searches for lower electronic states (190 atoms): 182 s on one H100.", "HISS relaxation of the perfect supercell, and band edges in the primitive cell, in our DFT code (190 atoms): 28 s on one H200.", "r²SCAN in our DFT code: both charges' relaxations, the points of both curves, and the searches for lower electronic states (190 atoms): 650 s on 32 vCPUs (AMD EPYC 9755).", "r²SCAN relaxation of the perfect supercell, and band edges in the primitive cell, in our DFT code (190 atoms): 12 s on 32 vCPUs (AMD EPYC)."]}